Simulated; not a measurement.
{"formula": "La4Bi2Sb", "space_group": "I-42d", "property": "relaxed structure and formation energy", "method": {"name": "r²SCAN+rVV10", "program": "our DFT code", "known_error": "On compounds with a large volume per atom in our tests, it missed measured formation enthalpies by 0.06 eV per atom and volumes by 1.7% on average. Its competing phases and elements may have used any of our builds. Put on one zero, their energies agreed within 0.13 meV per atom in nine of ten, but about one magnetic run in fifty ended in another state."}, "notes": ["A learned potential took the relaxation's first steps, and DFT finished it. No distortion of lower symmetry was looked for, except any that an order of spins or orbitals brings, so the crystal may be unstable against one.", "The hull is built from a list of measured and predicted phases of these elements, in the same method. Most of those were relaxed by a learned potential and then loosely by DFT, which in a few left the potential's cell as it was.", "Without spin–orbit coupling, which lowers free atoms of Tl, Pb, Bi and Po, the cohesive energy is too high.", "The states at the Fermi level are averaged over about 0.1 eV.", "The formation energy is relative to double hcp La, rhombohedral Bi and rhombohedral Sb.", "Our list of phases has no other structure of this formula, so none was compared."], "caution": "Some of these results are doubtful; see the notes after them.", "values": {"formation_energy_eV_per_atom": -1.196, "energy_above_hull_meV_per_atom": 17, "cohesive_energy_eV_per_atom": 4.74, "band_gap_eV": 0.0, "states_at_fermi_level_per_eV_per_atom": 0.93, "unenhanced_sommerfeld_coefficient_mJ_per_K2_per_mol_of_atoms": 2.19, "density_g_per_cm3": 7.73, "volume_Å3_per_atom": 33.61, "magnetic_order": "ferromagnetic", "kind_of_order_is_decided_in_this_method": true, "net_moment_μB_per_formula_unit": 2.14, "formation_energy_with_spin_orbit_eV_per_atom": -1.185, "band_gap_with_spin_orbit_eV": 0.0, "states_at_fermi_level_with_spin_orbit_per_eV_per_atom": 0.91, "dimensions_of_bonding": 3, "is_polar": false, "nearest_neighbours_Å": {"La–Sb": 3.22, "La–Bi": 3.28}, "neighbours": {"La": "2 Sb at 3.22 and 3.52 Å, 4 Bi at 3.28 to 3.54 Å and 3 La (1 at 3.70, 1 at 3.81 and 1 at 3.84 Å)", "Bi": "8 La at 3.28 to 3.54 Å", "Sb": "8 La (4 at 3.22 and 4 at 3.52 Å)"}, "lowest_mixture_of_other_formulas": [{"formula": "LaBi", "space_group": "Fm-3m", "share_of_atoms": 0.571, "formation_energy_eV_per_atom": -1.305, "structure_is_from": "the Materials Project"}, {"formula": "La2Sb", "space_group": "I4/mmm", "share_of_atoms": 0.429, "formation_energy_eV_per_atom": -1.091, "structure_is_from": "the Materials Project"}], "energy_above_that_mixture_meV_per_atom": 17}, "structure": {"cell": {"a": 9.79, "c": 9.819}, "sites": [["La", "16e", 0.0704, 0.183, 0.3009], ["Bi", "8d", 0.3787, 0.25, 0.125], ["Sb", "4a", 0, 0, 0]], "relaxed_in": "r²SCAN+rVV10", "before_relaxation": {"source": "a calculated one from the Alexandria database", "space_group": "I-42d", "cell": {"a": 9.809, "c": 9.846}, "sites": [["La", "16e", 0.0711, 0.1825, 0.3], ["Bi", "8d", 0.3788, 0.25, 0.125], ["Sb", "4a", 0, 0, 0]]}}, "notes_on_the_results": {"notes": ["The values with spin–orbit coupling rest on a further run, with no atom moved and the spins started along c. All the others leave it out. In our tests on six compounds, our DFT code and VASP differed by 0.01 eV per atom on average in the coupling's effect on the formation energy. The coupling's change in the states at the Fermi level is only rough, above all near a band's edge, since its tetrahedra aren't corrected for the bands' curvature.", "The relaxed crystal is itself among the listed phases, one from Alexandria.", "DFT often gives a metal weak moments that the real one lacks, so this one's may not be real."]}, "run_times": {"relaxation_and_ground_state": ["The learned potential PET-MAD, first guess at the structure, which DFT may not use (14 atoms): 13 s on 4 vCPUs (AMD EPYC).", "Our DFT code, r²SCAN+rVV10 single point, 2 runs (14 atoms): 17 s (72 k-points, light settings) and 44 s (3×3×3 k-mesh, spin-polarised) on 4 vCPUs (AMD EPYC).", "Our DFT code, r²SCAN+rVV10 single point, 10 runs: from 17 s (14 atoms, 192 k-points) to 2.0 min (14 atoms, 72 k-points, spin-polarised, light settings) on 16 vCPUs (AMD EPYC), summing to 8.2 min.", "Our DFT code, r²SCAN+rVV10 relaxation, 2 runs (14 atoms, 5×5×5 k-mesh): 21 s (4 steps) and 71 s (spin-polarised, 5 steps) on 16 vCPUs (AMD EPYC).", "Our DFT code, r²SCAN+rVV10 single point with band energies (14 atoms, 192 k-points, bands at 59 k-points, spin-polarised): 86 s on 16 vCPUs (AMD EPYC).", "Our DFT code, r²SCAN+rVV10 single point with density of states (14 atoms, 45 k-points, 360-point k-mesh for the density of states, spin-polarised): 37 s on 16 vCPUs (AMD EPYC).", "Our DFT code, r²SCAN+rVV10+SOC single point with density of states (14 atoms, 45 k-points, 360-point k-mesh for the density of states): 2.0 min on 16 vCPUs (AMD EPYC).", "Together these used 3.7 vCPU-hours."]}}